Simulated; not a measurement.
{"formula": "LaPd2Zn2", "space_group": "I4/mmm", "property": "Bader charges", "method": {"name": "r²SCAN, with Bader's analysis of the density", "program": "our DFT code", "known_error": "In our tests on over 100 crystals, our DFT code's and VASP's mean charges of an element differed by 0.01 e in the median, and by about 0.3 e at most, in perchlorates, where our DFT code's match a calculation with all the electrons."}, "notes": ["A Bader charge is not an oxidation state: in a salt it's usually smaller, and in an alloy it also counts how the atoms share the space.", "Our own script averages the atoms' charges, and gives any maximum of the density on a bond between two like atoms of a non-metal or metalloid to those atoms.", "Electrons between the atoms, as in an electride, count as an atom's unless the density has a maximum there."], "structure": {"cell": {"a": 4.132, "c": 11.391}, "sites": [["La", "2a", 0, 0, 0], ["Pd", "4e", 0, 0, 0.3819], ["Zn", "4d", 0, 0.5, 0.25]], "relaxed_in": "r²SCAN", "starting_structure": "a calculated one from the Open Quantum Materials Database"}, "values": {"mean_charges_e": {"La": 1.6, "Pd": -0.98, "Zn": 0.18}, "mean_basin_volumes_Å3": {"La": 22.1, "Pd": 22.4, "Zn": 15.2}}, "ground_state": {"method": "r²SCAN", "program": "our DFT code", "energy_above_hull_meV_per_atom": 33, "magnetic_order": "none"}, "run_times": {"this_property": ["Our DFT code, r²SCAN single point with Bader charges (5 atoms, 864 k-points): 13 s on 4 vCPUs (AMD EPYC)."]}}